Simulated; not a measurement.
{"series": "Ions by the loss of X from Al(NHtBu)X2, in the gas", "what_changes": "the ligand X", "about": "These values are gathered from the members' own records, and the series may have further members that aren't given here. A pair of members is compared in the methods that have both. The methods disagree on it if two put it in opposite orders, each by more than any stated margin, and it's otherwise too close to tell if one is within that margin. Signs are counted likewise. A percentage is null where the mean size is within the margin. Agreement between methods doesn't show that they're right.", "quantities": [{"quantity": "the threshold at 0 K of dissociative attachment, with the electron on what is lost, in eV", "methods_and_checks": ["A threshold is the least energy that an electron has to bring for the parts at rest, with no barrier or resonance calculated, and a negative one means that the step gives out energy. Single points in PySCF, in a triple-zeta basis with diffuse functions (quadruple zeta for CCSD(T)), on ωB97X-D3(BJ) structures, with a shared spin–orbit shift and, unless the value is vertical, zero-point energy. A member may never have been made. Each ion has the lowest form that any start reached. Other isomers weren't searched for, and may lie lower. Thresholds of attachment aren't checked against measurements."], "members": [{"member": "e⁻ + AlH2(NHtBu) → AlH(NHtBu) + H⁻ (X = H)", "ωB97M-V": 2.95, "PBE0-D3(BJ)": 2.82, "r²SCAN-D4": 2.76, "B2GP-PLYP-D3(BJ)": 3.04, "CCSD(T)": 2.92}, {"member": "e⁻ + AlMe2(NHtBu) → AlMe(NHtBu) + CH3⁻ (X = Me)", "ωB97M-V": 3.63, "PBE0-D3(BJ)": 3.46, "r²SCAN-D4": 3.38, "B2GP-PLYP-D3(BJ)": 3.51, "CCSD(T)": 3.5}, {"member": "e⁻ + AlCl2(NHtBu) → AlCl(NHtBu) + Cl⁻ (X = Cl)", "ωB97M-V": 1.59, "PBE0-D3(BJ)": 1.4, "r²SCAN-D4": 1.39, "B2GP-PLYP-D3(BJ)": 1.5, "CCSD(T)": 1.55}], "agreement": {"margin": 0.05, "all methods": {"on_each_member's_sign": {"agree": 3, "disagree": 0}, "on_each_pair's_order": {"agree": 3, "disagree": 0}}, "PBE0-D3(BJ) against ωB97M-V": {"on_each_member's_sign": {"agree": 3, "disagree": 0}, "on_each_pair's_order": {"agree": 3, "disagree": 0}, "mean_difference": -0.163, "mean_absolute_difference_as_percent_of_the_mean_size": 6.0, "mean_absolute_difference_in_changes_between_members_as_percent_of_their_mean_size": 2.9}, "r²SCAN-D4 against ωB97M-V": {"on_each_member's_sign": {"agree": 3, "disagree": 0}, "on_each_pair's_order": {"agree": 3, "disagree": 0}, "mean_difference": -0.213, "mean_absolute_difference_as_percent_of_the_mean_size": 7.8, "mean_absolute_difference_in_changes_between_members_as_percent_of_their_mean_size": 2.9}, "B2GP-PLYP-D3(BJ) against ωB97M-V": {"on_each_member's_sign": {"agree": 3, "disagree": 0}, "on_each_pair's_order": {"agree": 3, "disagree": 0}, "mean_difference": -0.04, "mean_absolute_difference_as_percent_of_the_mean_size": 3.7, "mean_absolute_difference_in_changes_between_members_as_percent_of_their_mean_size": 10.3}, "CCSD(T) against ωB97M-V": {"on_each_member's_sign": {"agree": 3, "disagree": 0}, "on_each_pair's_order": {"agree": 3, "disagree": 0}, "mean_difference": -0.0667, "mean_absolute_difference_as_percent_of_the_mean_size": 2.4, "mean_absolute_difference_in_changes_between_members_as_percent_of_their_mean_size": 4.9}}}, {"quantity": "the threshold at 0 K of dissociative ionisation, in eV", "methods_and_checks": ["A threshold is the least energy that an electron has to bring for the parts at rest, with no barrier or resonance calculated, and a negative one means that the step gives out energy. Single points in PySCF, in a triple-zeta basis with diffuse functions (quadruple zeta for CCSD(T)), on ωB97X-D3(BJ) structures, with a shared spin–orbit shift and, unless the value is vertical, zero-point energy. A member may never have been made. Each ion has the lowest form that any start reached. Other isomers weren't searched for, and may lie lower. The check that follows covers only the members that are marked as within it. On 16 measured thresholds of dissociative ionisation (of halomethanes, three hydrides and three carbonyls), ωB97M-V is off by a mean of 0.25 eV (2.1%), which passes the limit of 3% that was set beforehand, as do its trends."], "members": [{"member": "e⁻ + AlH2(NHtBu) → AlH(NHtBu)⁺ + H + 2 e⁻ (X = H)", "ωB97M-V": 9.75, "PBE0-D3(BJ)": 9.64, "r²SCAN-D4": 9.73, "B2GP-PLYP-D3(BJ)": 9.74, "CCSD(T)": 9.87}, {"member": "e⁻ + AlMe2(NHtBu) → AlMe(NHtBu)⁺ + CH3 + 2 e⁻ (X = Me)", "ωB97M-V": 9.36, "PBE0-D3(BJ)": 9.25, "r²SCAN-D4": 9.18, "B2GP-PLYP-D3(BJ)": 9.32, "CCSD(T)": 9.45}, {"member": "e⁻ + AlCl2(NHtBu) → AlCl(NHtBu)⁺ (rearranged) + Cl + 2 e⁻ (X = Cl)", "note": "AlCl(NHtBu)⁺ has 1 new Al–C contact at a bonding distance (2.23 Å). So this value isn't comparable with an intact ion's.", "ωB97M-V": 11.58, "PBE0-D3(BJ)": 11.51, "r²SCAN-D4": 11.59, "B2GP-PLYP-D3(BJ)": 11.59, "CCSD(T)": 11.67}], "agreement": {"margin": 0.05, "all methods": {"on_each_member's_sign": {"agree": 3, "disagree": 0}, "on_each_pair's_order": {"agree": 3, "disagree": 0}}, "PBE0-D3(BJ) against ωB97M-V": {"on_each_member's_sign": {"agree": 3, "disagree": 0}, "on_each_pair's_order": {"agree": 3, "disagree": 0}, "mean_difference": -0.0967, "mean_absolute_difference_as_percent_of_the_mean_size": 0.9, "mean_absolute_difference_in_changes_between_members_as_percent_of_their_mean_size": 1.8}, "r²SCAN-D4 against ωB97M-V": {"on_each_member's_sign": {"agree": 3, "disagree": 0}, "on_each_pair's_order": {"agree": 3, "disagree": 0}, "mean_difference": -0.0633, "mean_absolute_difference_as_percent_of_the_mean_size": 0.7, "mean_absolute_difference_in_changes_between_members_as_percent_of_their_mean_size": 8.6}, "B2GP-PLYP-D3(BJ) against ωB97M-V": {"on_each_member's_sign": {"agree": 3, "disagree": 0}, "on_each_pair's_order": {"agree": 3, "disagree": 0}, "mean_difference": -0.0133, "mean_absolute_difference_as_percent_of_the_mean_size": 0.2, "mean_absolute_difference_in_changes_between_members_as_percent_of_their_mean_size": 2.3}, "CCSD(T) against ωB97M-V": {"on_each_member's_sign": {"agree": 3, "disagree": 0}, "on_each_pair's_order": {"agree": 3, "disagree": 0}, "mean_difference": 0.1, "mean_absolute_difference_as_percent_of_the_mean_size": 1.0, "mean_absolute_difference_in_changes_between_members_as_percent_of_their_mean_size": 1.4}}}, {"quantity": "the threshold at 0 K of dissociative attachment, with the electron on what remains, in eV", "methods_and_checks": ["A threshold is the least energy that an electron has to bring for the parts at rest, with no barrier or resonance calculated, and a negative one means that the step gives out energy. Single points in PySCF, in a triple-zeta basis with diffuse functions (quadruple zeta for CCSD(T)), on ωB97X-D3(BJ) structures, with a shared spin–orbit shift and, unless the value is vertical, zero-point energy. A member may never have been made. Each ion has the lowest form that any start reached. Other isomers weren't searched for, and may lie lower. Thresholds of attachment aren't checked against measurements."], "members": [{"member": "e⁻ + AlH2(NHtBu) → AlH(NHtBu)⁻ + H (X = H)", "ωB97M-V": 2.61, "PBE0-D3(BJ)": 2.48, "r²SCAN-D4": 2.57, "B2GP-PLYP-D3(BJ)": 2.63, "CCSD(T)": 2.55}, {"member": "e⁻ + AlMe2(NHtBu) → AlMe(NHtBu)⁻ + CH3 (X = Me)", "ωB97M-V": 2.62, "PBE0-D3(BJ)": 2.51, "r²SCAN-D4": 2.43, "B2GP-PLYP-D3(BJ)": 2.58, "CCSD(T)": 2.49}, {"member": "e⁻ + AlCl2(NHtBu) → AlCl(NHtBu)⁻ + Cl (X = Cl)", "ωB97M-V": 3.35, "PBE0-D3(BJ)": 3.33, "r²SCAN-D4": 3.46, "B2GP-PLYP-D3(BJ)": 3.4, "CCSD(T)": 3.32}], "agreement": {"margin": 0.05, "all methods": {"on_each_member's_sign": {"agree": 3, "disagree": 0}, "on_each_pair's_order": {"agree": 2, "disagree": 0, "too_close_to_tell": 1}}, "PBE0-D3(BJ) against ωB97M-V": {"on_each_member's_sign": {"agree": 3, "disagree": 0}, "on_each_pair's_order": {"agree": 2, "disagree": 0, "too_close_to_tell": 1}, "mean_difference": -0.0867, "mean_absolute_difference_as_percent_of_the_mean_size": 3.0, "mean_absolute_difference_in_changes_between_members_as_percent_of_their_mean_size": 14.9}, "r²SCAN-D4 against ωB97M-V": {"on_each_member's_sign": {"agree": 3, "disagree": 0}, "on_each_pair's_order": {"agree": 2, "disagree": 0, "too_close_to_tell": 1}, "mean_difference": -0.04, "mean_absolute_difference_as_percent_of_the_mean_size": 4.0, "mean_absolute_difference_in_changes_between_members_as_percent_of_their_mean_size": 40.5}, "B2GP-PLYP-D3(BJ) against ωB97M-V": {"on_each_member's_sign": {"agree": 3, "disagree": 0}, "on_each_pair's_order": {"agree": 2, "disagree": 0, "too_close_to_tell": 1}, "mean_difference": 0.01, "mean_absolute_difference_as_percent_of_the_mean_size": 1.3, "mean_absolute_difference_in_changes_between_members_as_percent_of_their_mean_size": 12.2}, "CCSD(T) against ωB97M-V": {"on_each_member's_sign": {"agree": 3, "disagree": 0}, "on_each_pair's_order": {"agree": 2, "disagree": 0, "too_close_to_tell": 1}, "mean_difference": -0.0733, "mean_absolute_difference_as_percent_of_the_mean_size": 2.6, "mean_absolute_difference_in_changes_between_members_as_percent_of_their_mean_size": 13.5}}}]}